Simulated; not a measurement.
{"formula": "C8H8Cl4N4Pt", "space_group": "Cmce", "property": "relaxed structure and formation energy", "method": {"name": "r²SCAN+rVV10", "program": "dft", "known_error": "On molecular and organic crystals with hydrogen in our tests, none with a Hubbard U, it put 14 formation energies 0.1 eV per atom below their measured enthalpies, and made volumes 5% too small, on average. Its competing phases and elements may have used any of our builds. Put on one zero, their energies agreed within 0.13 meV per atom in nine of ten, but about one magnetic run in fifty ended in another state."}, "notes": ["The values with spin–orbit coupling rest on a further run, with no atom moved. All the others leave it out.", "The hull is built from a list of measured and predicted phases of these elements, in the same method. Most of those were relaxed by a learned potential and then loosely by DFT, which in a few left the potential's cell as it was.", "In our tests the cohesive energies of 22 transition metals missed by 0.4 eV per atom on average, and a compound carries its elements' errors in proportion.", "The formation energy leaves out zero-point energy, which matters with so much hydrogen.", "The cohesive energy is relative to free atoms, and not to free molecules.", "An organic compound can lie far above the hull and still keep, since its bonds change only over high barriers.", "The groups are judged by their atoms' distances, and leave out bonds to metals.", "A label such as C1 counts that element's sites, in the structure's order.", "The formation energy is relative to fcc Pt, graphite, N₂ molecules, H₂ molecules and Cl₂ molecules.", "Our list of phases has no other structure of this formula, so none was compared.", "In a crystal of molecules, the gap in r²SCAN+rVV10 was typically 35 to 45% narrower than by G₀W₀ in our tests."], "values": {"formation_energy_eV_per_atom": -0.161, "energy_above_hull_meV_per_atom": 268, "cohesive_energy_eV_per_atom": 4.6, "band_gap_eV": 2.37, "gap_is_direct": false, "least_direct_gap_eV": 2.38, "density_g_per_cm3": 2.73, "volume_Å3_per_atom": 12.1, "magnetic_order": "none", "formation_energy_with_spin_orbit_eV_per_atom": -0.163, "band_gap_with_spin_orbit_eV": 2.34, "least_direct_gap_with_spin_orbit_eV": 2.36, "covalent_groups_of_non_metals_per_formula_unit": {"C4H4N2": 2}, "dimensions_of_bonding": 0, "is_polar": false, "nearest_neighbours_Å": {"C–H": 1.08, "C–N": 1.33, "Pt–N": 2.04, "Pt–Cl": 2.33}, "neighbours": {"Pt": "2 N at 2.04 Å (180° apart) and 4 Cl at 2.33 Å [PtN₂Cl₄ octahedron]", "C1, C2, C3 and C4": "1 H at 1.08 Å, 1 N at 1.33 to 1.34 Å and 1 C at 1.39 Å (N–C–C 119 to 123°)", "N1": "2 C at 1.34 Å (119° apart) and 1 Pt at 2.04 Å", "N2": "2 C at 1.33 Å (117° apart)", "H1, H2, H3 and H4": "1 C at 1.08 Å", "Cl": "1 Pt at 2.33 Å"}, "lowest_mixture_of_other_formulas": [{"formula": "(NH4)2PtCl6", "space_group": "P2_1/c", "share_of_atoms": 0.34, "formation_energy_eV_per_atom": -0.754, "structure_is_by_analogy": true}, {"formula": "C", "share_of_atoms": 0.32}, {"formula": "NH4Cl", "space_group": "P-43m", "share_of_atoms": 0.24, "formation_energy_eV_per_atom": -0.706, "structure_is_from": "the Materials Project"}, {"formula": "N2", "space_group": "P4_2/mnm", "share_of_atoms": 0.08, "formation_energy_eV_per_atom": -0.047, "structure_is_from": "the Materials Project"}, {"formula": "Pt", "share_of_atoms": 0.02}], "energy_above_that_mixture_meV_per_atom": 268}, "structure": {"cell": {"a": 7.085, "b": 14.364, "c": 11.893}, "sites": [["Pt", "4a", 0, 0, 0], ["C", "8f", 0, 0.0508, 0.7614], ["C", "8f", 0, 0.1085, 0.6679], ["C", "8f", 0, 0.1806, 0.8763], ["C", "8f", 0, 0.2358, 0.7803], ["N", "8f", 0, 0.0877, 0.8647], ["N", "8f", 0, 0.2009, 0.6767], ["H", "8f", 0, 0.0239, 0.2459], ["H", "8f", 0, 0.0781, 0.5846], ["H", "8f", 0, 0.189, 0.2884], ["H", "8f", 0, 0.2092, 0.9606], ["Cl", "16g", 0.2326, 0.091, 0.084]], "relaxed_in": "r²SCAN+rVV10", "before_relaxation": {"source": "a measured one from the Crystallography Open Database", "space_group": "Cmce", "cell": {"a": 7.211, "b": 14.632, "c": 11.839}, "sites": [["Pt", "4a", 0, 0, 0], ["C", "8f", 0, 0.0545, 0.7614], ["C", "8f", 0, 0.1117, 0.6693], ["C", "8f", 0, 0.1797, 0.8797], ["C", "8f", 0, 0.2356, 0.7854], ["N", "8f", 0, 0.0885, 0.8661], ["N", "8f", 0, 0.2037, 0.6798], ["H", "8f", 0, 0.0085, 0.2493], ["H", "8f", 0, 0.0863, 0.5973], ["H", "8f", 0, 0.2015, 0.2961], ["H", "8f", 0, 0.205, 0.9518], ["Cl", "16g", 0.2281, 0.0874, 0.0859]]}}, "measured": ["Measured at 120 K: a = 7.211 Å, b = 14.632 Å and c = 11.839 Å (Acta Crystallographica E, 2007; COD 2216001). The relaxed volume is 3.1% smaller. In the measured cell, the relaxed fractional coordinates put every atom but H within 0.07 Å of its measured place, and every H within 0.23 Å. A measured place of H is often rough, above all where it was found with X-rays, which hardly see H and put it too near the atom that it is bonded to."], "notes_on_the_results": {"notes": ["DFT reaches this structure both by itself and after a learned potential has taken the relaxation's first steps. No distortion of lower symmetry was looked for, except any that an order of spins or orbitals brings, so the crystal may be unstable against one.", "The strongest bonds, judged by their lengths, form separate PtC₈N₄H₈Cl₄ groups, and the shortest contact between those is H–H at 2.42 Å. Between atoms other than H it is C–Cl at 3.49 Å.", "No moments survive from a start with parallel spins.", "The band gap is indirect, from a point near k = (0.33, 0, 0.33) to a point near k = (0.46, 0.06, 0.06). At their nearest, the two edges' k-points lie 0.18 Å⁻¹ apart. The least direct gap lies at a point near k = (0.44, 0.05, 0.04). Here k is in the reciprocal axes of the conventional cell."]}, "run_times": {"relaxation_and_ground_state": ["The learned potential PET-MAD, first guess at the structure, which DFT may not use (50 atoms): 20 s on 4 vCPUs (Intel Xeon).", "r²SCAN+rVV10 single point, 3 runs (50 atoms): from 9 s (16 k-points, spin-polarised) to 12 s (18 k-points, spin-polarised) on 16 vCPUs, summing to 31 s.", "r²SCAN+rVV10 relaxation, 5 runs (50 atoms): from 10 s (18 k-points, 6 steps) to 37 s (80 k-points, 2 steps) on 16 vCPUs, summing to 91 s.", "r²SCAN+rVV10 single point with band energies, 3 runs (50 atoms, 16 k-points): from 9 s (bands at 17 k-points) to 20 s (bands at 44 k-points) on 16 vCPUs (AMD EPYC), summing to 40 s.", "r²SCAN+rVV10+SOC single point with band energies (50 atoms, 18 k-points, bands at 12 k-points): 23 s on 16 vCPUs (AMD EPYC).", "Together these used 51 vCPU-minutes."]}}